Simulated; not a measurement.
{"formula": "CuInI4", "space_group": "I-4", "property": "band gap", "method": {"name": "HSE06, without phonons or spin–orbit coupling, but for the values that name the coupling", "program": "dft", "known_error": "In our tests on 80 compounds of Cu or Ag, HSE06 missed the measured gap by 0.35 eV on average, and was usually too narrow."}, "notes": ["The change that spin–orbit coupling makes to the gap is from HSE06 made self-consistent with it."], "values": {"band_gap_eV": 2.42, "gap_type": "direct", "valence_top_at": "Γ", "conduction_bottom_at": "Γ", "least_direct_gap_eV": 2.42, "band_gap_with_spin_orbit_eV": 2.16, "least_direct_gap_with_spin_orbit_eV": 2.16}, "structure": {"cell": {"a": 6.117, "c": 11.95}, "sites": [["Cu", "2a", 0, 0, 0], ["In", "2c", 0, 0.5, 0.25], ["I", "8g", 0.2624, 0.2398, 0.1187]], "relaxed_in": "r²SCAN+rVV10", "starting_structure": "a calculated one, made by putting other elements into a structure from the Materials Project or the Crystallography Open Database and relaxing it with the learned potential PET-OMat"}, "ground_state": {"method": "r²SCAN+rVV10", "program": "dft", "energy_above_hull_meV_per_atom": 0, "band_gap_eV": 1.58, "band_gap_with_spin_orbit_eV": 1.42, "magnetic_order": "none"}, "run_times": {"this_property": ["HSE06 single point with band energies (6 atoms, 4×4×4 k-mesh, bands at 2 k-points): 25 s on 16 vCPUs (Intel Xeon).", "HSE06 single point (6 atoms, 16 k-points): 4 s on 16 vCPUs (AMD EPYC).", "HSE06+SOC single point (6 atoms, 16 k-points): 58 s on 16 vCPUs (Intel Xeon).", "Together these used 23 vCPU-minutes."]}}